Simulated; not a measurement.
{"formula": "Zr5RhZn4", "space_group": "P4/mmm", "property": "orbital make-up of the electronic states", "method": {"name": "r²SCAN, with Löwdin's projections of the states", "program": "our DFT code", "known_error": "In our tests on 61 crystals, our DFT code and VASP agreed within 0.05 eV on a centre and 1 point on a share nine times in ten, but another choice of orbitals often changes a share by 10 to 60% of itself, and typically moves a centre by 0.1 eV, or by 0.3 for an early metal's d and 0.7 for a metal's p."}, "notes": ["Our DFT code projects the states on free atoms' orbitals, made orthogonal by Löwdin's method, and our own script averages over energy, so counts and shares are approximate.", "A shell's centre is the mean energy of the middle 80% of its filled states, over all its element's atoms, and its marks are the means around their 10% and 90% points. Its count includes its share of the bonds, so a formally empty shell has one too.", "In our tests against measurement (in arXiv:1505.05245 and arXiv:2007.11150), r²SCAN put the d states of Zn and Cd 1.6 to 3.2 eV too high.", "Energies are from the Fermi level, and states are counted down to −12 eV, or −17 for Zr 4d and Zn 3d. A shell may have gaps between its marks, so its centre is a mean and needn't be a level. Weight in a distant band can pull a mark far out, and the centre too.", "Densities of states are of both spins, and are converged to about 5%, except beside narrow peaks and in dips. Those at the Fermi level are averaged over about 0.1 eV, so beside a steep edge they take in its tail.", "The rest of the states lies in shells that aren't named, such as most elements' outer s, or in no orbital, as between the atoms. Most metals' empty p shells aren't projected on, so their neighbours' counts and shares take in part of that weight."], "structure": {"cell": {"a": 3.334, "c": 16.378}, "sites": [["Zr", "1a", 0, 0, 0], ["Zr", "2g", 0, 0, 0.2018], ["Zr", "2g", 0, 0, 0.4035], ["Rh", "1d", 0.5, 0.5, 0.5], ["Zn", "2h", 0.5, 0.5, 0.1007], ["Zn", "2h", 0.5, 0.5, 0.3023]], "relaxed_in": "r²SCAN", "starting_structure": "a calculated one from the Alexandria database"}, "values": {"filled_shells": {"Zr 4d": {"electrons_per_atom": 3.4, "centre_eV": -2.03, "lower_mark_eV": -5.0, "upper_mark_eV": -0.5}, "Rh 4d": {"electrons_per_atom": 8.3, "centre_eV": -3.19, "lower_mark_eV": -4.3, "upper_mark_eV": -1.6}, "Zn 3d": {"electrons_per_atom": 9.9, "centre_eV": -7.41, "lower_mark_eV": -7.6, "upper_mark_eV": -7.2}}, "states_at_the_fermi_level_per_eV_per_atom": 0.42, "mean_states_per_eV_per_atom_in_ranges_from_the_fermi_level": {"−1.5 to 0 eV": 0.71, "−0.3 to 0 eV": 0.4, "0 to 0.3 eV": 0.58, "0 to 1.5 eV": 0.84}, "shares_at_the_fermi_level_percent": {"Zr 4d": 70, "Rh 4d": 12, "Zn 3d": 1, "the rest": 18}, "states_at_the_fermi_level_per_eV_per_atom_of_its_element": {"Zr 4d": 0.59, "Rh 4d": 0.49, "Zn 3d": 0.008}}, "ground_state": {"method": "r²SCAN", "program": "our DFT code", "energy_above_hull_meV_per_atom": 20, "magnetic_order": "none"}, "notes_on_the_results": {"notes": ["Within 1.5 eV of the Fermi level the density of states, per eV and atom and averaged over about 0.1 eV, is highest (1.12) at −0.85 eV. It stays above half of that from −2.12 to −0.43 eV, which reaches beyond those 1.5 eV. Within 1.5 eV of the Fermi level it is lowest (0.38) at −0.10 eV."]}, "run_times": {"this_property": ["Our DFT code, r²SCAN single point with density of states (10 atoms, 363 k-points, 1,600-point k-mesh for the density of states): 18 s on 16 vCPUs (AMD EPYC)."]}}